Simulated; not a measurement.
{"formula": "CuMg2InS4", "space_group": "I-42m", "property": "point defect", "of": {"defect": "Cu on Mg's site"}, "method": {"name": "DD-RSH-CAM supercell at one k-point, with the atoms held where r²SCAN left them after a search in PBEsol, and corrected for its size", "program": "VASP 6.6.1, with our DFT code for the band gap and the permittivities, and pydefect 0.10.1 for the correction"}, "notes": ["Charges from +1 to −3 were calculated, in a supercell of 48 atoms whose images lie 10.5 Å apart. There, at one mean-value k-point, away from Γ, VASP relaxed 16 defect structures with PBEsol, and then, with r²SCAN, the best at each charge that the defect held. A relaxation stops, often at its first step in the second functional, once it is predicted to gain under 4 meV more in the first or 8 meV in the second, and that gain is counted. One that runs out of steps may have up to 50 meV left. The size correction (after Kumagai and Oba) uses a static permittivity of 7.9 to 8.0 by axis.", "VASP then ran DD-RSH-CAM on five of the defect's structures and on the perfect cell, with the atoms held. Those are the states that were stable in r²SCAN or might become so, with any other spin that lay lowest in PBEsol but that neither of the two could hold, and the hybrid hasn't tested any other charge. The valence-band top is the perfect cell's highest level, moved by r²SCAN's step from its k-point to the true top, and the gap of 3.3 eV is DD-RSH-CAM's by our DFT code. DD-RSH-CAM's share of exact exchange falls from 100% at short range to 18% at long range, which is the inverse of the crystal's electronic permittivity, and is half way between at 0.4 Å. In our tests DD-RSH-CAM gives Cu₂O its measured gap, but makes those of CuCl, CuBr and CuI 0.5 to 0.8 eV too wide.", "Where Cu has a partly filled d or f shell, its levels are less sure, since its structures and spins come from semilocal functionals, and a hybrid too can misplace such a shell.", "Each charge's spin was chosen at a k-point that splits degenerate levels, and in PBEsol unless another came close there, so a higher one may be the true one. Only the nearest neighbours are listed, so longer bonds may be left out.", "The remaining notes are on the crystal's structure and ground state.", "r²SCAN puts Cu's and Ag's filled d levels too high, so such a compound's gap is typically 0.6 to 1.1 eV too narrow, and can close."], "caution": "Some of these results are doubtful; see the notes after them.", "structure": {"cell": {"a": 5.609, "c": 11.159}, "sites": [["Cu", "2a", 0, 0, 0], ["Mg", "4d", 0, 0.5, 0.25], ["In", "2b", 0, 0, 0.5], ["S", "8i", 0.2385, 0.2385, 0.1223]], "relaxed_in": "r²SCAN", "starting_structure": "a calculated one, made by putting other elements into a structure from the Materials Project or the Crystallography Open Database and relaxing it with the learned potential PET-OMat"}, "values": {"host_band_gap_eV": 3.33, "stable_charges": [1, 0, -1], "transition_levels": [{"charges": "+1/0", "above_valence_band_eV": 1.03, "below_conduction_band_eV": 2.3}, {"charges": "0/-1", "above_valence_band_eV": 2.29, "below_conduction_band_eV": 1.04}]}, "ground_state": {"method": "r²SCAN", "program": "our DFT code", "energy_above_hull_meV_per_atom": 28, "magnetic_order": "none"}, "notes_on_the_results": {"notes": ["As the Fermi level rises through the gap, the defect's charge goes from +1 to 0, then −1. (+1/0) lies 1.03 eV above the valence-band top and 2.30 eV below the conduction-band bottom. (0/−1) lies 2.29 eV above the valence-band top and 1.04 eV below the conduction-band bottom.", "Counting from the valence-band top, the study from r²SCAN's energies, in HSE06's gap of 2.4 eV, has (0/−1) at 1.24 eV. That puts (0/−1) 1.17 eV below HSE06's conduction-band bottom.", "At a charge of −1, it has 4 S at 2.33 Å, where Mg had 4 S at 2.44 Å. At a charge of 0, with one unpaired electron and 94% of the atoms' spin on one Cu, it has 4 S at 2.32 to 2.36 Å, where Mg had 4 S at 2.44 Å. At a charge of +1, with two unpaired electrons and 93% of the atoms' spin on two Cu, it has 4 S at 2.32 Å, where Mg had 4 S at 2.44 Å.", "At a charge of +1, DD-RSH-CAM leaves a force of 0.9 eV/Å, net of any in the perfect cell, on an atom, so that state might gain up to some tenths of an eV by relaxing."], "on_the_method": {"known_error": "This sort of defect wasn't checked systematically, but donors' levels deeper than 0.1 eV were 0.4 eV from measured ones on average, and anion vacancies' 0.2 eV."}}, "run_times": {"this_property": ["Our DFT code, r²SCAN DFPT permittivity and Born charges with their ground state (8 atoms, 5×5×5 k-mesh, further k-points of its own for the field's response): 19 s on 16 vCPUs (AMD EPYC).", "Our DFT code, RPA@r²SCAN dielectric matrix at one q-point with its ground state (8 atoms, 4 k-points, 732 empty bands, 150 eV screening cutoff): 13 s on 16 vCPUs (AMD EPYC).", "Our DFT code, DD-RSH-CAM single point (8 atoms, 75 k-points): 32 s on 16 vCPUs (AMD EPYC).", "Our DFT code, r²SCAN single point (8 atoms, 75 k-points): 8 s on 4 vCPUs (AMD EPYC).", "Our DFT code, HSE06 single point (8 atoms, 75 k-points): 22 s on 16 vCPUs (AMD EPYC).", "Our DFT code, r²SCAN single point with band energies (8 atoms, 5×5×5 k-mesh, bands at 4 k-points): 8 s on 4 vCPUs (AMD EPYC).", "Our DFT code, r²SCAN DFPT Γ-point phonons, permittivity and Born charges with their ground state (8 atoms, 5×5×5 k-mesh, further k-points of its own for the field's response): 29 s on 16 vCPUs (AMD EPYC).", "pydefect, finite-size charge corrections, 26 runs: 2 to 3 s each on 4 vCPUs, summing to 58 s.", "Its runs, timed or not, include those on the perfect crystal, and the semilocal search for the defect's structures."]}}